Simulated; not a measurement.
{"formula": "RbBO2", "space_group": "R-3c", "property": "relaxed structure and ground state", "method": {"name": "r²SCAN+rVV10", "program": "dft", "in_general": "The crystal is relaxed with density functional theory in a plane-wave PAW code, using r²SCAN+rVV10, with spin. That is r²SCAN, a meta-GGA functional, with the nonlocal rVV10 term for dispersion forces. DFT starts from a learned potential's guess (PET-MAD or PET-OMat) where that lies near the starting structure, and from the starting structure too where the guess goes far. A few collinear magnetic orders are tried wherever a moment survives, and the relaxation keeps the starting symmetry unless such an order lowers it. All this is at 0 K, for perfectly ordered crystals, without zero-point energy, spin–orbit coupling or a Hubbard U."}, "values": {"volume_Å3_per_atom": 15.64, "density_g_per_cm3": 3.41, "formation_energy_eV_per_atom": -2.475, "cohesive_energy_eV_per_atom": 5.68, "band_gap_eV": 4.58, "least_direct_gap_eV": 4.58, "magnetic_order": "none"}, "structure": {"cell": {"a": 13.15, "c": 7.518}, "sites": [["Rb", "18e", 0.439, 0, 0.25], ["B", "18e", 0.1099, 0, 0.25], ["O", "18e", 0.2099, 0, 0.25], ["O", "18e", 0.895, 0, 0.25]], "relaxed_in": "r²SCAN+rVV10", "starting_structure": "a measured one from the Crystallography Open Database", "before_relaxation": {"space_group": "R-3c", "cell": {"a": 13.157, "c": 7.743}, "sites": [["Rb", "18e", 0.4382, 0, 0.25], ["B", "18e", 0.1092, 0, 0.25], ["O", "18e", 0.2091, 0, 0.25], ["O", "18e", 0.8954, 0, 0.25]]}}, "measured": ["Measured at an unlisted temperature: a = 13.157 Å and c = 7.743 Å (Schmid and Schnick, Acta Crystallographica C, 2004; COD 2014187). The relaxed volume is 3.0% smaller. In the measured cell, the relaxed fractional coordinates put every atom within 0.02 Å of its measured place."], "notes_on_the_results": {"notes": ["Relaxed RbBO₂: space group R-3c, 24 atoms in the primitive cell, 15.64 Å³ per atom, 3.41 g/cm³", "Neighbours: Rb has 7 O at 2.88 to 3.01 Å. B has 3 O (1 at 1.32 and 2 at 1.41 Å). O1 has 1 B at 1.32 Å and 5 Rb (2 at 2.88, 2 at 2.93 and 1 at 3.01 Å). O2 has 2 B at 1.41 Å (124° apart) and 2 Rb at 2.89 Å. The shortest Rb–B distance is 3.22 Å and Rb–Rb 3.47 Å.", "Formation energy: −2.475 eV per atom, from bcc Rb (space group Im-3m), α-rhombohedral B (space group R-3m) and O₂ molecules.", "Cohesive energy: 5.68 eV per atom, from free atoms. The elements' own are Rb 0.83, B 6.30, O 2.85.", "Magnetism: no moments survive from a start with parallel spins.", "Band gap (r²SCAN+rVV10): 4.58 eV, direct, at Γ."]}, "run_times": {"this_calculation": ["The learned potential PET-MAD, first guess at the structure, which DFT may not use (24 atoms): 9 s on 4 vCPUs (AMD EPYC).", "r²SCAN+rVV10 single point (24 atoms, 3×3×3 k-mesh, spin-polarised): 10 s on 4 vCPUs (AMD EPYC).", "r²SCAN+rVV10 single point (24 atoms, 5×5×5 k-mesh): 5 s on 16 vCPUs (AMD EPYC).", "r²SCAN+rVV10 relaxation (24 atoms, 3×3×3 k-mesh, 6 steps): 6 s on 16 vCPUs (AMD EPYC).", "r²SCAN+rVV10 single point with band energies (24 atoms, 3×3×3 k-mesh, bands at 44 k-points): 9 s on 16 vCPUs (AMD EPYC).", "r²SCAN+rVV10 single point with band energies (24 atoms, 3×3×3 k-mesh, bands at 3 k-points): 5 s on 4 vCPUs (AMD EPYC).", "Together these used 6.9 vCPU-minutes."]}}